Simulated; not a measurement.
{"step": "Mo(PF3)5* → Mo(PF3)4* + PF3*", "face": "Mo(110)", "about": "Part of a network of reactions for the thermal atomic layer deposition of Mo on itself. The slab was cut from the crystal at rev-vdW-DF2's lattice (a = 3.149 Å), and is 6.7 Å thick, with its lowest 50% of atoms held. In rev-vdW-DF2's tests of this slab with Cl, CO and an adatom, a finer k-mesh than the energies' moved an energy of adsorption by up to 0.03 eV (1.5%), a wider cell (where the site was the same) by 0.02 eV (0.8%), and more held layers by 0.02 eV (0.9%), where the percentages are of those energies' mean size. ", "method": "Plane-wave PAW DFT in our DFT code. rev-vdW-DF2 made the structures and vibrations, from starts that learned potentials proposed, and r²SCAN+rVV10, optB88-vdW and RPBE are single points on those structures. optB88-vdW is close kin to rev-vdW-DF2, so their agreement shows little, and RPBE has no dispersion, so it binds large fragments too weakly. A star marks what is adsorbed. Each fragment is alone in its cell on a clean face, where a film that grows is crowded and rough. Energies are electronic, with no zero-point energy unless they say so. The slab is Mo100, with its lowest 50 atoms held, in a cell of 1.75 nm² by 25 Å, with a dipole correction. Its k-mesh is 2×2 shifted for structures and 3×3 for energies, which are extrapolated from a Gaussian smearing of 0.2 eV. Each energy had a search for lower electronic states. rev-vdW-DF2's also tested for a magnet, and the other methods have spin only where it found one. Wavenumbers are with the slab held still, so by the reduced mass the stretch of a bond to one of its atoms is too low, by up to about half where that atom is much the lighter. Reactants and products are each at their lowest found, and apart, from runs that aren't among those timed here. Atoms count as bonded within 1.22 times the sum of their covalent radii plus 0.1 Å, and hollows of different stacking aren't told apart.", "search": "The learned potential PET-MAD began 18 scans and 40 guesses with the bonds half made, and refined the lowest, which it also tried at 24 other places. Another learned potential climbed from 32 copies of the lowest tops. DFT tried 2 of the lowest paths, and a lower one may exist. Moves between sites and conformers are taken to be faster than the step. One calculator jumped between all these structures, which is the likely cause of any warning on its trajectory's energy.", "known_errors": ["Against 15 barriers of small molecules on Ru, Rh, Ir and NiAl, derived from measurements (three are those of functionals that match molecular beams, one of them RPBE), the mean absolute error was 0.41 eV (46% of the mean size) in rev-vdW-DF2, 0.50 (55%) in r²SCAN+rVV10, 0.35 (39%) in optB88-vdW and 0.16 (18%) in RPBE. On average rev-vdW-DF2 put the 7 from the gas 0.56 eV (77%) too low, the 5 splittings on the surface 0.29 eV (31%) too low and the 3 recombinations 0.28 eV (22%) too high. In rev-vdW-DF2, 29 differences between them of over 0.2 eV (0.87 on average) were 58% off, and 86% had the right sign. So rev-vdW-DF2 missed our pass mark (0.2 eV and 25%, with differences under 50% off and 85% right in sign). RPBE met it. Trends between faces are barely tested. No measured case had a halogen, a precursor or a large ligand, or was on Mo or a silicide.", "In all 26 whole reactions that were checked against tabulated enthalpies (of metal halides, carbonyls and RuO₄), all four methods put the way from the gaseous precursor to the film too far uphill, by a mean 1.6 to 1.9 eV a molecule (47% to 57% of the mean size). Their spread doesn't show this error, and how it's shared among the steps is unknown.", "A random 162 steps were searched again on PET-MAD alone, about three times as hard and from another seed. In rev-vdW-DF2 its top was over 0.1 eV lower (about 14% of a typical barrier) in 24, and that much higher in 11. Only 10 of the lower ones were converged saddles that lead to the products, and those were at most 0.5 eV lower.", "As a test of the program alone, VASP made r²SCAN+rVV10 single points on the same structures for 1099 steps of smaller fragments without spin. Its barriers differed from our DFT code's by a mean 0.004 eV (0.6% of their mean size), and by at most 0.03."], "outcome": "On the lowest proposed path DFT couldn't converge this step's saddle, so the barrier is only an estimate, which may be too high or too low. The top is no stationary point: DFT relaxed it with its reacting coordinates held where PET-MAD's path was highest, and with springs on any other bond within the adsorbate that was about to part. ", "in_rev-vdW-DF2": {"apart": {"Mo(PF3)4*": "Mo to 4 Mo; P to 3 Mo; F to 1 Mo (×3); P to 1 Mo", "PF3*": "F to 1 Mo; P to 2 Mo"}, "at_the_top": {"bonds_to_the_slab_Å": {"Mo1–Mo(s)": [2.75, 3.11, 3.46], "F2–Mo(s)": [2.31], "P3–Mo(s)": [2.33, 2.87], "F6–Mo(s)": [2.54], "P7–Mo(s)": [2.3, 2.71, 2.99], "F10–Mo(s)": [2.37], "P11–Mo(s)": [3.06], "F13–Mo(s)": [2.31], "F16–Mo(s)": [2.36]}, "own_bonds_Å": {"F2–P3": 1.71, "P3–F4": 1.59, "P3–F5": 1.6, "Mo1–P7": 3.08, "F6–P7": 1.66, "Mo1–F8": 2.4, "P7–F8": 1.67, "P7–F9": 1.62, "Mo1–P11": 2.24, "F10–P11": 1.66, "P11–F12": 1.6, "P11–F13": 1.68, "Mo1–P15": 2.23, "F14–P15": 1.61, "P15–F16": 1.68, "P15–F17": 1.58, "Mo1–P19": 2.42, "F18–P19": 1.57, "P19–F20": 1.57, "P19–F21": 1.57}, "bader_charge_e": -1.78, "bader_charges_e": {"Mo1": 0.6, "F2": -0.79, "P3": 1.78, "F4": -0.8, "F5": -0.81, "F6": -0.8, "P7": 1.62, "F8": -0.79, "F9": -0.81, "F10": -0.81, "P11": 1.83, "F12": -0.78, "F13": -0.81, "F14": -0.81, "P15": 2.0, "F16": -0.81, "F17": -0.79, "F18": -0.78, "P19": 2.32, "F20": -0.78, "F21": -0.78}, "work_function_eV": {"clean": 4.84, "with_it": 5.26}, "d_band_centre_of_the_bonded_atoms_when_clean_eV": -0.2, "largest_move_of_a_slab_atom_Å": 0.16, "wavenumbers_cm-1": "19i 28 37 43 54 61 71 79 86 92 94 99 106 112 118 131 137 153 162 166 170 180 186 189 191 202 207 217 221 232 259 292 310 315 322 325 329 336 343 354 365 374 405 472 476 480 495 506 509 550 576 586 612 634 715 738 741 752 770 799 835 843 859"}}, "notes": ["Mo(PF3)5* has no energy, as it relaxed to Mo(PF2)2(PF3)3* + 2 F*.", "Whatever has over nine atoms other than H is in a wider cell than the rest. Each energy is taken against its own cell's clean slab."], "run_times": ["a search for a fragment's poses with the learned potential PET-MAD (121 atoms): 1,623 s on 16 vCPUs (AMD EPYC).", "a search for a step's saddles with the learned potential PET-MAD (121 atoms): 1,602 s on 16 vCPUs (AMD EPYC).", "rev-vdW-DF2 search for a saddle and its ends in our DFT code, with the learned potential PET-MAD choosing the steps, 2 runs (121 atoms): 806 to 3,151 s each on 16 vCPUs (AMD EPYC).", "rev-vdW-DF2 relaxation of a slab in our DFT code (100 atoms): 112 s on 16 vCPUs (AMD EPYC).", "rev-vdW-DF2 single point on a slab in our DFT code, with a search for lower electronic states, 2 runs (100 atoms): 64 to 610 s each on 16 vCPUs (AMD EPYC).", "r²SCAN+rVV10 single point on a slab in our DFT code, with a search for lower electronic states, 2 runs (100 to 121 atoms): 253 to 437 s each on 16 vCPUs (AMD EPYC).", "optB88-vdW single point on a slab in our DFT code, with a search for lower electronic states, 2 runs (100 to 121 atoms): 78 to 165 s each on 16 vCPUs (AMD EPYC).", "RPBE single point on a slab in our DFT code, with a search for lower electronic states, 2 runs (100 to 121 atoms): 63 to 141 s each on 16 vCPUs (AMD EPYC).", "searches for saddles and their ends with a learned potential, and not DFT (121 atoms): 34 s on one shared H100.", "a run of our DFT code that needed more memory (121 atoms): 898 s on 16 vCPUs (AMD EPYC).", "rev-vdW-DF2 single point on a slab in our DFT code, with a search for lower electronic states (121 atoms): 429 s on 32 vCPUs (AMD EPYC).", "rev-vdW-DF2 force constants of an adsorbate by finite differences in our DFT code, 4 runs (121 atoms): 1,363 to 1,799 s each on 16 vCPUs (AMD EPYC)."]}